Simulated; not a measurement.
{"series": "Ions by the loss of H from SbH₃₋ₙ(NEtMe)ₙ, in the gas", "what_changes": "the number of H ligands that NEtMe replaces, n", "about": "These values are gathered from the members' own records, and the series may have further members that aren't given here. A pair of members is compared in the methods that have both. The methods disagree on it if two put it in opposite orders, each by more than any stated margin, and it's otherwise too close to tell if one is within that margin. Signs are counted likewise. A percentage is null where the mean size is within the margin. Agreement between methods doesn't show that they're right.", "quantities": [{"quantity": "the threshold at 0 K of dissociative attachment, with the electron on what is lost, in eV", "methods_and_checks": ["A threshold is the least energy that an electron has to bring for the parts at rest, with no barrier or resonance calculated, and a negative one means that the step gives out energy. Single points in PySCF, in a triple-zeta basis with diffuse functions (quadruple zeta for CCSD(T)), on ωB97X-D3(BJ) structures, with a shared spin–orbit shift and, unless the value is vertical, zero-point energy. A member may never have been made. Each ion has the lowest form that any start reached. Other isomers weren't searched for, and may lie lower. Thresholds of attachment aren't checked against measurements."], "members": [{"member": "e⁻ + SbH3 → SbH2 + H⁻", "ωB97M-V": 2.01, "PBE0-D3(BJ)": 2.13, "r²SCAN-D4": 2.05, "B2GP-PLYP-D3(BJ)": 2.19, "CCSD(T)": 2.05}, {"member": "e⁻ + SbH2(NEtMe) → SbH(NEtMe) + H⁻", "ωB97M-V": 1.87, "PBE0-D3(BJ)": 1.95, "r²SCAN-D4": 1.85, "B2GP-PLYP-D3(BJ)": 2.04, "CCSD(T)": 1.92}, {"member": "e⁻ + SbH(NEtMe)2 → Sb(NEtMe)2 + H⁻", "ωB97M-V": 1.95, "PBE0-D3(BJ)": 2.01, "r²SCAN-D4": 1.91, "B2GP-PLYP-D3(BJ)": 2.12, "CCSD(T)": 2.02}], "agreement": {"margin": 0.05, "all methods": {"on_each_member's_sign": {"agree": 3, "disagree": 0}, "on_each_pair's_order": {"agree": 2, "disagree": 0, "too_close_to_tell": 1}}, "PBE0-D3(BJ) against ωB97M-V": {"on_each_member's_sign": {"agree": 3, "disagree": 0}, "on_each_pair's_order": {"agree": 3, "disagree": 0}, "mean_difference": 0.0867, "mean_absolute_difference_as_percent_of_the_mean_size": 4.5, "mean_absolute_difference_in_changes_between_members_as_percent_of_their_mean_size": 42.9}, "r²SCAN-D4 against ωB97M-V": {"on_each_member's_sign": {"agree": 3, "disagree": 0}, "on_each_pair's_order": {"agree": 3, "disagree": 0}, "mean_difference": -0.00667, "mean_absolute_difference_as_percent_of_the_mean_size": 1.7, "mean_absolute_difference_in_changes_between_members_as_percent_of_their_mean_size": 57.1}, "B2GP-PLYP-D3(BJ) against ωB97M-V": {"on_each_member's_sign": {"agree": 3, "disagree": 0}, "on_each_pair's_order": {"agree": 3, "disagree": 0}, "mean_difference": 0.173, "mean_absolute_difference_as_percent_of_the_mean_size": 8.9, "mean_absolute_difference_in_changes_between_members_as_percent_of_their_mean_size": 7.1}, "CCSD(T) against ωB97M-V": {"on_each_member's_sign": {"agree": 3, "disagree": 0}, "on_each_pair's_order": {"agree": 2, "disagree": 0, "too_close_to_tell": 1}, "mean_difference": 0.0533, "mean_absolute_difference_as_percent_of_the_mean_size": 2.7, "mean_absolute_difference_in_changes_between_members_as_percent_of_their_mean_size": 21.4}}}, {"quantity": "the threshold at 0 K of dissociative ionisation, in eV", "methods_and_checks": ["A threshold is the least energy that an electron has to bring for the parts at rest, with no barrier or resonance calculated, and a negative one means that the step gives out energy. Single points in PySCF, in a triple-zeta basis with diffuse functions (quadruple zeta for CCSD(T)), on ωB97X-D3(BJ) structures, with a shared spin–orbit shift and, unless the value is vertical, zero-point energy. A member may never have been made. Each ion has the lowest form that any start reached. Other isomers weren't searched for, and may lie lower. The check that follows covers only the members that are marked as within it. On 16 measured thresholds of dissociative ionisation (of halomethanes, three hydrides and three carbonyls), ωB97M-V is off by a mean of 0.25 eV (2.1%), which passes the limit of 3% that was set beforehand, as do its trends."], "members": [{"member": "e⁻ + SbH3 → SbH2⁺ + H + 2 e⁻", "ωB97M-V": 11.41, "PBE0-D3(BJ)": 11.45, "r²SCAN-D4": 11.6, "B2GP-PLYP-D3(BJ)": 11.31, "CCSD(T)": 11.37}, {"member": "e⁻ + SbH2(NEtMe) → SbH(NEtMe)⁺ + H + 2 e⁻", "ωB97M-V": 9.31, "PBE0-D3(BJ)": 9.18, "r²SCAN-D4": 9.17, "B2GP-PLYP-D3(BJ)": 9.07, "CCSD(T)": 9.2}, {"member": "e⁻ + SbH(NEtMe)2 → Sb(NEtMe)2⁺ + H + 2 e⁻", "ωB97M-V": 8.66, "PBE0-D3(BJ)": 8.48, "r²SCAN-D4": 8.42, "B2GP-PLYP-D3(BJ)": 8.38, "CCSD(T)": 8.56}], "agreement": {"margin": 0.05, "all methods": {"on_each_member's_sign": {"agree": 3, "disagree": 0}, "on_each_pair's_order": {"agree": 3, "disagree": 0}}, "PBE0-D3(BJ) against ωB97M-V": {"on_each_member's_sign": {"agree": 3, "disagree": 0}, "on_each_pair's_order": {"agree": 3, "disagree": 0}, "mean_difference": -0.09, "mean_absolute_difference_as_percent_of_the_mean_size": 1.2, "mean_absolute_difference_in_changes_between_members_as_percent_of_their_mean_size": 8.0}, "r²SCAN-D4 against ωB97M-V": {"on_each_member's_sign": {"agree": 3, "disagree": 0}, "on_each_pair's_order": {"agree": 3, "disagree": 0}, "mean_difference": -0.0633, "mean_absolute_difference_as_percent_of_the_mean_size": 1.9, "mean_absolute_difference_in_changes_between_members_as_percent_of_their_mean_size": 15.6}, "B2GP-PLYP-D3(BJ) against ωB97M-V": {"on_each_member's_sign": {"agree": 3, "disagree": 0}, "on_each_pair's_order": {"agree": 3, "disagree": 0}, "mean_difference": -0.207, "mean_absolute_difference_as_percent_of_the_mean_size": 2.1, "mean_absolute_difference_in_changes_between_members_as_percent_of_their_mean_size": 6.5}, "CCSD(T) against ωB97M-V": {"on_each_member's_sign": {"agree": 3, "disagree": 0}, "on_each_pair's_order": {"agree": 3, "disagree": 0}, "mean_difference": -0.0833, "mean_absolute_difference_as_percent_of_the_mean_size": 0.9, "mean_absolute_difference_in_changes_between_members_as_percent_of_their_mean_size": 2.5}}}, {"quantity": "the threshold at 0 K of dissociative attachment, with the electron on what remains, in eV", "methods_and_checks": ["A threshold is the least energy that an electron has to bring for the parts at rest, with no barrier or resonance calculated, and a negative one means that the step gives out energy. Single points in PySCF, in a triple-zeta basis with diffuse functions (quadruple zeta for CCSD(T)), on ωB97X-D3(BJ) structures, with a shared spin–orbit shift and, unless the value is vertical, zero-point energy. A member may never have been made. Each ion has the lowest form that any start reached. Other isomers weren't searched for, and may lie lower. Thresholds of attachment aren't checked against measurements."], "members": [{"member": "e⁻ + SbH3 → SbH2⁻ + H", "ωB97M-V": 1.46, "PBE0-D3(BJ)": 1.41, "r²SCAN-D4": 1.45, "B2GP-PLYP-D3(BJ)": 1.46, "CCSD(T)": 1.44}, {"member": "e⁻ + SbH2(NEtMe) → SbH(NEtMe)⁻ + H", "ωB97M-V": 1.47, "PBE0-D3(BJ)": 1.44, "r²SCAN-D4": 1.47, "B2GP-PLYP-D3(BJ)": 1.47, "CCSD(T)": 1.45}, {"member": "e⁻ + SbH(NEtMe)2 → Sb(NEtMe)2⁻ + H", "ωB97M-V": 1.57, "PBE0-D3(BJ)": 1.55, "r²SCAN-D4": 1.59, "B2GP-PLYP-D3(BJ)": 1.58, "CCSD(T)": 1.57}], "agreement": {"margin": 0.05, "all methods": {"on_each_member's_sign": {"agree": 3, "disagree": 0}, "on_each_pair's_order": {"agree": 2, "disagree": 0, "too_close_to_tell": 1}}, "PBE0-D3(BJ) against ωB97M-V": {"on_each_member's_sign": {"agree": 3, "disagree": 0}, "on_each_pair's_order": {"agree": 2, "disagree": 0, "too_close_to_tell": 1}, "mean_difference": -0.0333, "mean_absolute_difference_as_percent_of_the_mean_size": 2.2, "mean_absolute_difference_in_changes_between_members_as_percent_of_their_mean_size": 27.3}, "r²SCAN-D4 against ωB97M-V": {"on_each_member's_sign": {"agree": 3, "disagree": 0}, "on_each_pair's_order": {"agree": 2, "disagree": 0, "too_close_to_tell": 1}, "mean_difference": 0.00333, "mean_absolute_difference_as_percent_of_the_mean_size": 0.7, "mean_absolute_difference_in_changes_between_members_as_percent_of_their_mean_size": 27.3}, "B2GP-PLYP-D3(BJ) against ωB97M-V": {"on_each_member's_sign": {"agree": 3, "disagree": 0}, "on_each_pair's_order": {"agree": 2, "disagree": 0, "too_close_to_tell": 1}, "mean_difference": 0.00333, "mean_absolute_difference_as_percent_of_the_mean_size": 0.2, "mean_absolute_difference_in_changes_between_members_as_percent_of_their_mean_size": 9.1}, "CCSD(T) against ωB97M-V": {"on_each_member's_sign": {"agree": 3, "disagree": 0}, "on_each_pair's_order": {"agree": 2, "disagree": 0, "too_close_to_tell": 1}, "mean_difference": -0.0133, "mean_absolute_difference_as_percent_of_the_mean_size": 0.9, "mean_absolute_difference_in_changes_between_members_as_percent_of_their_mean_size": 18.2}}}]}